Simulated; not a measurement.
{"formula": "CaAl4S7", "space_group": "Pmn2_1", "property": "electronic permittivity and Born charges", "method": {"name": "HSE06 perturbation theory, with the ions held, on the structure from r²SCAN", "program": "dft", "known_error": "In our tests of HSE06 on 19 crystals without moments, the electronic permittivity was typically 2% from the measured one, and at worst 35% too low."}, "notes": ["The indices and the reflectance, at normal incidence, hold well below the gap and above the vibrations, and the polarisability is by Clausius and Mossotti's relation. A single permittivity is a mean over directions, and the single index and the reflectance follow from the mean electronic permittivity. The principal indices are listed lowest first, and the birefringence is their spread.", "Tensors have x along a and y in the plane of a and b, and a Born tensor is that of the atom at its site's listed position, with a row for each direction of the field. An element's sites are numbered in the structure's order.", "The structure's stability wasn't tested in HSE06.", "The remaining notes are on the crystal's structure and ground state.", "The gap in r²SCAN is typically 20 to 30% too narrow, by our tests."], "caution": "Some of these results are doubtful; see the notes after them.", "structure": {"cell": {"a": 15.119, "b": 6.263, "c": 6.065}, "sites": [["Ca", "2a", 0, 0.0793, 0], ["Al", "4b", 0.1203, 0.6522, 0.2228], ["Al", "4b", 0.2493, 0.8352, 0.7341], ["S", "2a", 0, 0.812, 0.3603], ["S", "4b", 0.1184, 0.7286, 0.8612], ["S", "4b", 0.1191, 0.3064, 0.3114], ["S", "4b", 0.2448, 0.8176, 0.3543]], "relaxed_in": "r²SCAN", "starting_structure": "a guess, made by putting other elements into another crystal's structure, and relaxing or resizing it with learned potentials"}, "values": {"electronic_permittivity": 4.06, "refractive_index": 2.01, "principal_refractive_indices": [1.999, 2.01, 2.034], "birefringence": 0.035, "reflectance_below_the_gap": 0.113, "electronic_polarisability_Å3_per_formula_unit": 34.6, "electronic_permittivity_tensor": [[4.14, 0, 0], [0, 4.04, 0], [0, 0, 4.0]], "born_charges_e": [{"site": "Ca", "mean": 2.42, "tensor": [[2.78, 0, 0], [0, 2.48, 0.27], [0, 0.24, 2.02]]}, {"site": "Al1", "mean": 2.51, "tensor": [[2.48, -0.37, -0.37], [0.18, 2.76, -0.24], [0.34, 0.02, 2.27]]}, {"site": "Al2", "mean": 2.51, "tensor": [[2.5, 0.18, 0.22], [-0.37, 2.27, -0.02], [-0.55, 0.23, 2.76]]}, {"site": "S1", "mean": -1.75, "tensor": [[-2.48, 0, 0], [0, -1.48, 0.05], [0, -0.06, -1.29]]}, {"site": "S2", "mean": -1.78, "tensor": [[-1.88, -0.02, 0.59], [-0.12, -1.39, 0.3], [0.59, 0.22, -2.06]]}, {"site": "S3", "mean": -1.78, "tensor": [[-1.83, 0.31, -0.06], [0.38, -2.32, -0.05], [-0.14, 0.01, -1.19]]}, {"site": "S4", "mean": -1.8, "tensor": [[-1.43, -0.48, -0.33], [-0.36, -1.82, 0.21], [-0.43, 0.05, -2.14]]}]}, "ground_state": {"method": "r²SCAN", "program": "dft", "energy_above_hull_meV_per_atom": 53, "magnetic_order": "none"}, "notes_on_the_results": {"notes": ["Those differ slightly, which adds to the error of any difference between the runs, and can by itself fail a check.", "The field's k-mesh was a little too coarse. So HSE06's response is corrected by two thirds of the change that r²SCAN shows from that mesh to a converged one, since HSE06's electronic permittivity changed by about that share in our tests. Uncorrected, the mean electronic permittivity is 4.03."]}, "run_times": {"this_property": ["HSE06 single point (24 atoms, 9 k-points): 9 s on 16 vCPUs (AMD EPYC).", "HSE06 DFPT permittivity and Born charges with their ground state (24 atoms, 9 k-points): 8.0 min on 32 vCPUs (Intel Xeon).", "r²SCAN DFPT permittivity and Born charges with their ground state (24 atoms, 9 k-points): 67 s on 16 vCPUs (Intel Xeon).", "r²SCAN DFPT permittivity and Born charges with their ground state (24 atoms, 18 k-points, further k-points of its own for the field's response): 35 s on 16 vCPUs (Intel Xeon).", "Together these used 4.8 vCPU-hours."]}}